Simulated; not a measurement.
{"reaction": "SbBr → Sb + Br", "what": "Loss of Br from antimony monobromide as a radical, in the gas", "about": "Each species is calculated as one uncharged molecule in vacuum, in its lowest form found, whatever its form in a real solid, liquid or vapour. Molecules are chosen to fill series, and some have never been made.", "series": ["Loss of Br from MBr as a radical, in the gas", "Loss of X from SbX as a radical, in the gas", "Loss of Br from SbBrₙ as a radical, in the gas"], "method": {"program": "The DFT code, in Gaussian basis sets, with all electrons and scalar relativity (X2C).", "structures": "Shapes, conformers and spins were searched with the learned potential OrbMol-v2. The lowest few of each spin were then relaxed in PBE0-D3(BJ), which also gave the harmonic vibrations. That used x2c-TZVPPall on C and H, and the energies' basis on other atoms.", "energies": "Single points on those structures, each with a search for lower electronic states, in x2c-TZVPPall (quadruple zeta from K on) with added diffuse functions, and with no counterpoise correction. Open shells are unrestricted, and so is a singlet where that lowers it. Each species has the spin that is lowest in ωB97M-V, which is the main method. ωB97M(2) is a double hybrid.", "CCSD(T)": "On restricted Hartree–Fock orbitals, in x2c-TZVPPall, plus MP2's change on going to x2c-QZVPPall with added diffuse functions. Hf to Hg instead have cc-pwCVTZ-PP and cc-pwCVQZ-PP, with core potentials. The valence is correlated, with any shells just under it, and the rest is frozen. It isn't extrapolated to a complete basis.", "thermal_terms": "An ideal gas at 1 bar, of rigid rotors with PBE0-D3(BJ)'s unscaled harmonic vibrations. The entropy of modes under about 100 cm⁻¹ is damped by Grimme's formula. Only one conformer counts, so entropies and free energies of floppy molecules are rough. All the methods share these terms, and the spin–orbit shift.", "charges_and_bond_orders": "Intrinsic charges and spin populations come from the DFT code's own form of intrinsic atomic orbitals, and bond orders are Wiberg–Mayer indices in similar orbitals.", "spin_orbit_coupling": "Its shift is that of self-consistent two-component PBE0, in a triple-zeta basis with spin–orbit core potentials on heavy atoms. A light degenerate radical has its first-order lowering instead, and a free F, Cl or Br atom has its hydride's shift plus that lowering (an atom's from the DFT code's built-in PBE atom)."}, "check_against_measurements": "On 36 measured main-group bond enthalpies (nearly all to H, halogens or alkyls, and none of them to Ga or In), ωB97M-V is off by a mean of 10 kJ/mol (3.1%), and passes the marks that were set beforehand. Its changes between like molecules are 18% off, and 40 of the 40 clear ones have the right sign. The other methods' mean errors are PBE0-D3(BJ) 4.7% on 39, r²SCAN-D4 5.4% on 39, ωB97M(2) 3.3%, CCSD(T) 3.3% on 38. Cases that the two ωB97M functionals were probably fitted to don't count for those.", "check_of_the_search": "Of 139 random reactions that were searched again, with 2.5 times the effort and other random starts, 0 of 263 species and 2 of 32 saddles came out over 4 kJ/mol lower. The largest fall in a barrier was 41 kJ/mol (13%). The reaction enthalpies moved by a mean of 0.1 kJ/mol (0.04%). That leaves out 1 whose repeat hadn't ended.", "products_less_reactants": {"enthalpy_at_298_K_kJ_per_mol": {"ωB97M-V": 249.4, "PBE0-D3(BJ)": 263.2, "r²SCAN-D4": 267.0, "ωB97M(2)": 252.6, "CCSD(T)": 242.3}, "agreement": "The 5 values agree on its sign. They span 25 kJ/mol, or 10% of ωB97M-V's.", "its_parts_kJ_per_mol": {"ωB97M-V electronic energy": 264.6, "spin–orbit shift": -15.4, "PBE0-D3(BJ) zero-point energy": -1.6, "heating to 298 K": 1.8}, "PBE0-D3(BJ)_entropy_at_298_K_J_per_mol_K": 94, "ωB97M-V_Gibbs_energy_at_1_bar_kJ_per_mol": {"298 K": 222, "500 K": 203, "700 K": 184}, "D3(BJ)_dispersion's_part_of_PBE0's_value_kJ_per_mol": 4.1}, "the_broken_bond_in_PBE0-D3(BJ)": {"ligand": "Br", "distances_Å": {"Sb–Br": 2.485}, "bond_order": 1.09, "relaxed_force_constant_N_per_m": 193, "ligand's_intrinsic_charge_e": -0.26, "ligand's_Bader_charge_e": -0.46, "electronic_energy_to_part_the_unrelaxed_fragments_kJ_per_mol": 278, "their_relaxation_afterwards_kJ_per_mol": {"the rest": 0, "the ligand": 0}}, "ceilings_on_the_rate": {"method": "A rough ceiling, as no path was searched: the equilibrium constant, times the rate at which the two products would rejoin if every collision of hard spheres 5 Å across did so, and at most kT/h. A barrier to rejoining, a change of spin or the need to line up makes the real rate lower, perhaps by powers of ten. It's the forward rate alone, in the high-pressure limit, so a small molecule at a reactor's pressure can be far slower, and a surface far faster. The rates aren't checked against measurements, and an error of 10 kJ/mol changes one 8-fold at 300 °C. The methods share their entropies, whose error can be tenfold too, and isn't in the spread.", "200 °C": {"log10_of_the_rate_per_s": {"ωB97M-V": -12.9, "PBE0-D3(BJ)": -14.4, "r²SCAN-D4": -14.9, "ωB97M(2)": -13.3, "CCSD(T)": -12.1}, "spread_across_methods_in_powers_of_ten": 2.7, "in_ωB97M-V": {"set_by": "the products' parting", "ΔH_kJ_per_mol": 249, "log10_of_the_prefactor_of_exp(−ΔH/RT)_per_s": 14.6}}, "300 °C": {"log10_of_the_rate_per_s": {"ωB97M-V": -8.1, "PBE0-D3(BJ)": -9.4, "r²SCAN-D4": -9.8, "ωB97M(2)": -8.4, "CCSD(T)": -7.5}, "spread_across_methods_in_powers_of_ten": 2.3, "in_ωB97M-V": {"set_by": "the products' parting", "ΔH_kJ_per_mol": 249, "log10_of_the_prefactor_of_exp(−ΔH/RT)_per_s": 14.6}}, "400 °C": {"log10_of_the_rate_per_s": {"ωB97M-V": -4.8, "PBE0-D3(BJ)": -5.9, "r²SCAN-D4": -6.2, "ωB97M(2)": -5.1, "CCSD(T)": -4.3}, "spread_across_methods_in_powers_of_ten": 1.9, "in_ωB97M-V": {"set_by": "the products' parting", "ΔH_kJ_per_mol": 249, "log10_of_the_prefactor_of_exp(−ΔH/RT)_per_s": 14.5}}}, "species": [{"species": "SbBr", "name": "antimony monobromide", "formula": "BrSb", "spin": "triplet", "⟨S²⟩_in_ωB97M-V": 2.005, "spins_tried": ["singlet", "triplet"], "starts_relaxed": {"by the learned potential": 18, "by DFT, until clearly higher": 2}, "in_PBE0-D3(BJ)": {"bonds_to_the_centre": [{"ligand": "Br", "count": 1, "distances_Å": {"Sb–Br": 2.485}, "bond_order": 1.09, "relaxed_force_constant_N_per_m": 193, "ligand's_intrinsic_charge_e": -0.26}], "centre's_charge_e": {"intrinsic": 0.26, "Bader": 0.47}, "centre's_intrinsic_spin_population": 1.89, "dipole_moment_D": 1.76, "highest_filled_level_eV": -6.35, "orbital_gap_eV": 3.34, "zero_point_energy_kJ_per_mol": 1.6, "entropy_at_298_K_J_per_mol_K": 262, "strongest_harmonic_infrared_bands_[cm⁻¹,km/mol]": [[260, 23]], "atoms_Å": "Sb 0.000 0.000 0.000; Br 1.790 -0.500 -1.649"}}, {"species": "Sb", "name": "antimony atom", "formula": "Sb", "spin": "quartet", "⟨S²⟩_in_ωB97M-V": 3.751, "spins_tried": ["doublet", "quartet"], "electronic_energies_of_other_low_spins_over_this_one_kJ_per_mol": {"broken-symmetry doublet (a mixture of spins, with ⟨S²⟩ = 1.76 in ωB97M-V)": {"ωB97M-V": 51.6, "PBE0-D3(BJ)": 58.2, "r²SCAN-D4": 51.8, "ωB97M(2)": 62.8}}, "in_PBE0-D3(BJ)": {"centre's_intrinsic_spin_population": 3.0, "dipole_moment_D": 0.0, "highest_filled_level_eV": -6.52, "orbital_gap_eV": 3.9, "zero_point_energy_kJ_per_mol": 0.0, "entropy_at_298_K_J_per_mol_K": 180, "atoms_Å": "Sb 0.000 0.000 0.000"}}, {"species": "Br", "name": "bromine atom", "formula": "Br", "smiles": "[Br]", "spin": "doublet", "⟨S²⟩_in_ωB97M-V": 0.752}], "run_times": ["search over shapes, conformers and spins, with the learned potential OrbMol-v2 (2 atoms): 9 s on 4 vCPUs (AMD EPYC).", "PBE0-D3(BJ) relaxations and vibrations, in the DFT code, 3 runs (1 to 2 atoms): 7 to 98 s each on 4 vCPUs (AMD EPYC, Intel Xeon).", "single points in four functionals, with PBE0's charges and bond orders, in the DFT code, 4 runs (1 to 2 atoms): 12 to 46 s each on 4 vCPUs (AMD EPYC, Intel Xeon).", "PBE0 single points without and with spin–orbit coupling, in the DFT code, 3 runs (1 to 2 atoms): 3 to 17 s each on 4 vCPUs (AMD EPYC).", "CCSD(T) in a triple-zeta basis, and MP2 in a quadruple-zeta one, in the DFT code, 3 runs (1 to 2 atoms): 4 to 17 s each on 4 vCPUs (AMD EPYC).", "PBE0-D3(BJ) single points of the two unrelaxed fragments, in the DFT code (1 atoms): 5 s on 4 vCPUs (AMD EPYC)."]}